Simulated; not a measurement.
{"formula": "La2ZnO2", "space_group": "I4/mmm", "property": "optical response and colour of a metal", "method": {"name": "r²SCAN", "program": "dft", "known_error": "In our tests on 21 metals, its reflectance near 633 nm missed the measured one by 4 percentage points in the median, but by 19 to 28 in copper, TiN and AuAl₂, and in an earlier test by 38 in VN."}, "notes": ["The spectrum is that of independent particles, without local fields or spin–orbit coupling. The free electrons' damping isn't calculated, but taken as 0.1 eV. The transitions between bands are smeared by 0.1 eV, and their lifetimes, which would smooth peaks and dips, are left out.", "A reflectance is a flat surface's at normal incidence, and the colour is that of its mirror reflection in daylight. They and ε are means over polarisations. The film is free-standing and has that mean ε, and the sunlight is AM1.5G. The sphere is far smaller than the wavelength, and a value for a range is a mean over photon energy. The dip is the lowest clear local minimum from 390 to 750 nm, and its place is only rough.", "r²SCAN misplaces the f levels of La, so the transitions from or to them are unreliable.", "The lowest plasmon is taken as the first energy at which ε₁ rises through zero with an ε₂ under 2, or under 5 if that zero is sharp. The strongest peak of energy loss can lie far higher."], "values": {"unscreened_plasma_energy_of_free_electrons_eV": 3.44, "least_unscreened_plasma_energy_over_polarisations_eV": 1.61, "polarisation_of_plasmon_and_onset": "across c", "lowest_plasmon_eV": 2.65, "interband_onset_eV": null, "width_of_clear_window_above_plasmon_eV": 0.0, "reflectance_percent": {"450 nm": 16, "550 nm": 23, "633 nm": 21, "650 nm": 23}, "permittivity_at_633_nm": {"ε1": 2.2, "ε2": 2.0}, "dip_in_reflectance": {"wavelength_nm": 600, "reflectance_percent": 20}, "interband_ε2": {"0.5 eV": 17, "0.75 eV": 8.8, "1 eV": 5.4, "1.25 eV": 2.3, "1.5 eV": 2.1, "2 eV": 1.9, "3 eV": 3.6, "5 eV": 4.0}, "colour_CIELAB": {"L*": 56, "a*": -13, "b*": 7, "C*": 15}, "sunlight_absorbed_by_an_opaque_piece_percent": 60, "daylight_through_a_10_nm_film_percent": 71, "width_of_hyperbolic_range_eV": 0.08, "absorption_of_a_small_sphere_in_water_um2_per_um3": {"400 to 700 nm": 21, "700 to 1350 nm": 21}, "mean_interband_ε2_from_800_to_2500_nm": 6.0}, "structure": {"cell": {"a": 4.151, "c": 12.72}, "sites": [["La", "4e", 0, 0, 0.3431], ["Zn", "2a", 0, 0, 0], ["O", "4d", 0, 0.5, 0.25]], "relaxed_in": "r²SCAN", "starting_structure": "a calculated one from the Alexandria database"}, "ground_state": {"method": "r²SCAN", "program": "dft", "energy_above_hull_meV_per_atom": 92, "magnetic_order": "none"}, "notes_on_the_results": {"notes": ["The free electrons' plasma energy is 3.44 eV (4.1 across c and 1.6 along c). The plasmon is given for light polarised across c, where the crystal conducts best. That polarisation's ε₁ first rises through zero at 1.94 eV, but with an ε₂ of 2.8 that is too damped to count as a plasmon. With such a loss a zero counts only if its width is under a fifth of its energy, and this one's width is 0.72 eV. The lowest zero that is sharp, or has little loss, is the plasmon at 2.65 eV. By axis, the lowest plasmons are: 2.65 eV (a zero at 1.94 eV is too damped) across c and 6.01 eV (a zero at 0.49 eV is too damped) along c.", "Up to 8 eV, the mean ε₂ of the transitions between bands has local peaks of 4.3 at 2.4 eV, 7.6 at 4.4 eV and 5.1 at 5.7 eV. For light polarised across c, the ε₂ of the transitions between bands is already over 1 at 0.3 eV, the lowest energy that is looked at, so no onset is given. It is over 1 at the plasmon, so no clear window, in which it would stay under 1, opens there.", "At 633 nm, depending on the polarisation, it reflects 22% across c and 19% along c, a contrast of 4 points by the unrounded values.", "Between 0.5 and 5 eV, a small sphere of it in water absorbs with its most prominent peak at 1.48 eV, where its cross-section for each volume is 62 μm² per μm³ and ε is −3.6 + 1.8i for the polarisation that absorbs most. The sphere's plasmon needs ε₁ near −3.5 and a small ε₂.", "From 4.68 eV to 4.76 eV the crystal is hyperbolic: ε₁ is negative for one polarisation and positive for another, and in both larger in size than ε₂. The loss matters least at 4.72 eV, where ε is 3.7 + 3.1i across c and −5.1 + 4.7i along c. Its lower end is set by the negative ε₁, and just beyond it ε is −6.2 + 6.3i along c. Its upper end is set by the negative ε₁, and just beyond it ε is −3.8 + 3.8i along c."]}, "run_times": {"this_property": ["r²SCAN single point with independent-particle optics (5 atoms, 576 k-points, 56 empty bands): 15 min on 4 vCPUs (AMD EPYC)."]}}